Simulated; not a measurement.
{"formula": "Mg10Si3O14(OH)4", "space_group": "Pnnm", "property": "a first look at the mean thermal expansion and, from orthorhombic up, each axis's", "method": {"name": "quasi-harmonic phonons in a learned potential, starting from the crystal as relaxed in r²SCAN", "program": "the learned potential PET-MAD", "settings": {"potential": "PET-MAD"}, "run_in": "PET-MAD", "by_quantity": ["bulk modulus: PET-MAD, Reuss's bound at 300 K, on a structure that the potential relaxed and DFT didn't", "Grüneisen parameter: PET-MAD, quasi-harmonic to first order, on a structure that the potential relaxed and DFT didn't, at 300 K", "heat capacity: PET-MAD, quasi-harmonic to first order, at constant pressure, on a structure that the potential relaxed and DFT didn't, at 300 K", "linear thermal expansion: PET-MAD, quasi-harmonic to first order, on a structure that the potential relaxed and DFT didn't, at 300 K; a mean over directions", "mean linear thermal expansion: PET-MAD, quasi-harmonic to first order, on a structure that the potential relaxed and DFT didn't; a mean over directions"], "in_general": "The potential, not DFT, relaxes the crystal, whose phonons are calculated with it pulled and pushed. Grüneisen's relation gives the expansion, at the volume of 0 K. A potential's phonons can change erratically with strain. Which axis expands most is often wrong. The potential gives the forces and stresses. Our own scripts relax the crystal and take its compliance and force constants by finite differences, phonopy interpolates those, and the scripts sum over the modes.", "caveats": ["This first-order formula was chosen here over the full quasi-harmonic one because it matched measured expansions better, and this crystal may have been among those compared."]}, "caution": "Some of these results are doubtful; see the notes after them.", "values": {"mean_linear_thermal_expansion_at_300_K_by_a_learned_potential_in_10⁻⁶/K": 10.1, "mean_linear_thermal_expansion_from_300_to_1000_K_by_a_learned_potential_in_10⁻⁶/K": 12.6, "mean_Grüneisen_parameter_at_300_K_by_a_learned_potential": 1.41, "thermal_pressure_coefficient_at_300_K_by_a_learned_potential_in_MPa/K": 4.2, "Reuss_bulk_modulus_at_300_K_by_a_learned_potential_in_GPa": "136.3 (and 146.2 at 0 K without vibrations)", "heat_capacity_at_constant_pressure_at_300_K_by_a_learned_potential_in_J/(K·mol_of_atoms)": 16.3, "thermal_expansion_along_a_at_300_K_by_a_learned_potential_in_10⁻⁶/K": 10.7, "thermal_expansion_along_b_at_300_K_by_a_learned_potential_in_10⁻⁶/K": 9.8, "thermal_expansion_along_c_at_300_K_by_a_learned_potential_in_10⁻⁶/K": 9.7}, "structure": {"cell": {"a": 5.098, "b": 13.978, "c": 8.719}, "sites": [["Mg", "4e", 0, 0, 0.3417], ["Mg", "4f", 0, 0.5, 0.3215], ["Mg", "4g", 0.3316, 0.1738, 0], ["Mg", "8h", 0.1577, 0.8234, 0.176], ["H", "8h", 0.0783, 0.1914, 0.3976], ["Si", "2a", 0, 0, 0], ["Si", "4g", 0.0145, 0.3763, 0], ["O", "4g", 0.0076, 0.2586, 0], ["O", "4g", 0.2929, 0.5857, 0], ["O", "4g", 0.3043, 0.921, 0], ["O", "8h", 0.0182, 0.2475, 0.3413], ["O", "8h", 0.1447, 0.0733, 0.1452], ["O", "8h", 0.1682, 0.4135, 0.1565]], "relaxed_in": "r²SCAN", "starting_structure": "a published one from the Crystallography Open Database, whose coordinates are uncertain"}, "notes_on_the_results": {"notes": ["Thermal expansion, quasi-harmonic to first order, in the learned potential PET-MAD, which learned r²SCAN. The potential itself relaxed the crystal, to 8.86 Å³ per atom, and every value here is for that structure, which DFT didn't relax. The phonons are on a dense mesh, with the crystal pulled and pushed a little. The axes are those of its cell in Pnnm, with a = 5.09, b = 13.97 and c = 8.71 Å. The values along them are very unsure: the length of our pulls alone can part two equivalent directions by 10 × 10⁻⁶/K, as it did when hcp Zr was treated as orthorhombic. It leaves out electrons, spins, defects, melting and other changes of phase, and any anharmonicity beyond the modes' shift with strain.", "At 300 K the mean linear coefficient is 10.1 × 10⁻⁶/K: 10.7 along a, 9.8 along b and 9.7 along c. The mean coefficient is 2.7 at 100 K, 7.5 at 200 K, 11.5 at 400 K, 12.2 at 500 K, 13.0 at 700 K, 13.5 at 1000 K and 13.7 at 1300 K, and averages 12.6 from 300 to 1000 K. The modes and the stiffness are kept as at 0 K, so a real crystal's coefficient usually rises further when hot.", "At 300 K the coefficient is the mean Grüneisen parameter, 1.41, times the heat capacity, 2.97 J/(K cm³), over three times the bulk modulus, 138.9 GPa by Reuss's bound, all at the volume that zero-point motion gives at 0 K. The first two multiply to the thermal pressure coefficient, by which the pressure rises at fixed volume: 4.20 MPa/K.", "The lowest third of the modes, at 251 cm⁻¹ on average and with 48% of their kinetic energy on Mg, have a Grüneisen parameter of 1.49, and add 4.9 × 10⁻⁶/K to the mean coefficient. For the middle third (433 cm⁻¹, 63% on O) those are 1.53 and 4.0, and for the highest (1072 cm⁻¹, 50% on O) 0.98 and 1.2.", "If the cell were held, the thermal pressure would grow by 4.24 along a, 4.14 along b and 4.23 along c, in MPa/K. The compliances that turn that into strain, at the volume of 0 K, are S₁₁ = 4.35, S₂₂ = 3.72, S₃₃ = 4.24, S₁₂ = −0.60, S₁₃ = −1.24 and S₂₃ = −0.72 per TPa.", "Zero-point motion changes the static crystal's volume by +1.23%, and warming to 300 K by a further +0.45%. That takes the bulk modulus from the static crystal's 146.2 GPa to 136.3. The heat capacity at 300 K is 16.0 J/(K·mol of atoms) at constant volume, and 16.3 at constant pressure."], "on_the_method": {"caveats": ["The phonons are on a dense mesh, with the crystal pulled and pushed a little. The axes are those of its cell in Pnnm, with a = 5.09, b = 13.97 and c = 8.71 Å. The values along them are very unsure: the length of our pulls alone can part two equivalent directions by 10 × 10⁻⁶/K, as it did when hcp Zr was treated as orthorhombic. It leaves out electrons, spins, defects, melting and other changes of phase, and any anharmonicity beyond the modes' shift with strain."]}}, "run_times": {"this_calculation": ["The learned potential PET-MAD, relaxation (70 atoms): 23 s on 4 vCPUs (AMD EPYC).", "The learned potential PET-MAD, relaxation, and quasi-harmonic phonons in supercells (70-atom unit cell): 26 min on 16 vCPUs (Intel Xeon).", "Together these used 6.9 vCPU-hours."]}}